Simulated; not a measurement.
{"formula": "TlFeF4", "space_group": "C2/c", "property": "refractive index and optical absorption", "method": {"name": "r²SCAN+U by independent particles, moved to HSE06's gap, without excitons, local fields, phonons or spin–orbit coupling", "program": "dft", "known_error": "We have no test on magnets, and in our tests on 54 other crystals with direct gaps over 1.2 eV, it missed the refractive index measured below the gap by 3% on average."}, "notes": ["In a magnet one shift for all transitions is crude, and those within an ion's own shell, which colour many such crystals, are missing. If p, d or f levels of Tl form a band edge, spin–orbit coupling mixes them, which can brighten a weak or forbidden transition, though not one that parity forbids, and can shrink the spread between polarisations.", "The onsets share the error of HSE06's gap. In our tests on 44 magnetic insulators of 3d metals, HSE06 missed the measured gap, mostly an edge of absorption, by 0.7 eV on average, and was usually too wide.", "Coordinates of k are in the reciprocal axes of the conventional cell.", "The remaining notes are on the crystal's structure and ground state.", "In our tests on five chlorides and bromides, the gap in r²SCAN with a U was up to 1.5 eV too narrow. We have tested no fluoride, whose gap may be several eV too narrow.", "r²SCAN+U can choose the wrong magnetic order, or give one to a crystal that really has none."], "structure": {"cell": {"a": 13.617, "b": 5.259, "c": 5.384, "beta": 110.25}, "sites": [["Tl", "4e", 0, 0.2342, 0.25], ["Fe", "4c", 0.25, 0.25, 0], ["F", "8f", 0.1081, 0.3484, 0.8985], ["F", "8f", 0.2158, 0.0514, 0.6718]], "relaxed_in": "r²SCAN+U (U = 2.5 eV on Fe)", "starting_structure": "a calculated one from the Open Quantum Materials Database"}, "values": {"refractive_index_at_long_wavelengths": 1.77, "electronic_permittivity": 3.15, "refractive_index_at_589_nm": 1.82, "refractive_index_at_589_nm_by_polarisation": {"at 37° from c": 1.8, "along b": 1.82, "at 17° from a": 1.83}, "birefringence_at_long_wavelengths": 0.021, "birefringence_at_589_nm": 0.025, "abbe_number": 24, "onset_of_direct_absorption_at_1_per_μm_eV": 3.84, "onset_above_band_gap_eV": 0.2, "onset_of_direct_absorption_at_10_per_μm_eV": 3.98, "direct_absorption_at_589_nm_per_μm": 0, "efficiency_of_an_ideal_solar_cell_0.5_μm_thick_by_direct_absorption_percent": 0.3}, "ground_state": {"method": "r²SCAN+U", "program": "dft", "energy_above_hull_meV_per_atom": 0, "magnetic_order": "antiferromagnetic"}, "notes_on_the_results": {"notes": ["Every transition is moved up by 0.85 eV, which makes the least direct gap 3.65 eV, as in HSE06. That is also its band gap, to within 0.02 eV.", "The transition across r²SCAN+U's least direct gap, at the zone-boundary point k = (0.5, 0.5, 0), is weak: its Kane energy 2|p|²/m is 0.01 eV, as a mean over polarisations. No transition at that point up to 3.0 eV higher has a mean Kane energy of 1 eV.", "Some polarisation reaches 1 per μm at 3.79 eV, and at 3.88 eV all of them do, a spread of 0.09 eV. The first polarisation lies at 34° from c and the last along b, 90° apart.", "Up to 11 eV, the mean ε₂, smoothed by 0.1 eV, has peaks of 0.86 at 4.1 eV, 4.9 at 6.7 eV and 4.6 at 8.5 eV."]}, "run_times": {"this_property": ["HSE06 single point with band energies (12 atoms, 48 k-points, bands at 3 k-points, spin-polarised): 29 s on 16 vCPUs (Intel Xeon).", "r²SCAN+U single point with independent-particle optics (12 atoms, 200 k-points, 100-point k-mesh for the optics, 106 bands, k·p interpolation between the k-points, spin-polarised): 71 s on 16 vCPUs (Intel Xeon).", "r²SCAN+U single point with independent-particle optics (12 atoms, 200 k-points, 1 k-point for the optics, 30 empty bands, spin-polarised): 43 s on 16 vCPUs (Intel Xeon).", "Together these used 38 vCPU-minutes."]}}